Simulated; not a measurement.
{"material": "amorphous Ge₄₀Si₂₃S₃₇", "nominal_atomic_percent": {"Ge": 40.0, "S": 37.0, "Si": 23.0}, "how_its_cells_were_made": "A learned potential (a NEP) cooled 6 melts of about 100 atoms (starting temperature 1200 K) at 0.7 K/ps, under 0.3 GPa, and another, PET-MAD, annealed them. VASP, in r²SCAN+rVV10 without spin, then relaxed each glass's atoms and volume at 0 K. The melts were cooled under a load, which was chosen to bring six trial glasses near their measured densities. So fast a quench leaves more disorder than a real glass has, and the composition may really crystallise or unmix.", "cell": "Number 2 of 6. One cell's values scatter about the glass's.", "atoms_in_the_cell": {"Ge": 40, "S": 37, "Si": 23}, "structure": {"method": "A learned potential's quench, last relaxed in r²SCAN+rVV10 by our DFT code.", "cubic_cell_side_angstrom": 13.465, "positions_angstrom": {"Ge": [[10.99, 4.91, 7.13], [9.36, 2.26, 0.52], [7.23, 13.2, 2.94], [1.46, 13.32, 7.56], [9.28, 0.99, 4.03], [6.33, 2.08, 2.76], [4.11, 2.36, 1.76], [11.22, 13.13, 3.4], [11.48, 2.87, 1.65], [3.44, 4.29, 0.37], [3.05, 1.83, 7.91], [7.56, 5.56, 0.49], [9.11, 5.43, 11.98], [11.62, 13.33, 12.11], [9.26, 3.0, 11.67], [8.07, 3.68, 2.06], [9.61, 12.01, 12.88], [5.26, 5.68, 12.82], [2.61, 2.73, 3.71], [1.13, 12.71, 5.26], [11.76, 9.74, 2.1], [0.26, 10.68, 0.87], [5.65, 1.78, 5.12], [12.72, 4.43, 5.29], [9.7, 9.5, 12.3], [2.75, 8.21, 12.05], [7.97, 7.62, 1.83], [12.74, 12.39, 10.22], [10.01, 3.51, 3.75], [11.5, 5.81, 12.68], [11.54, 2.24, 11.3], [12.85, 0.95, 2.13], [10.19, 8.31, 0.99], [5.61, 12.78, 5.74], [0.65, 9.51, 12.24], [0.02, 13.06, 0.24], [10.66, 11.78, 1.57], [12.65, 3.66, 13.0], [8.07, 0.16, 0.59], [0.73, 1.3, 4.07]], "S": [[0.01, 9.77, 7.8], [4.28, 8.41, 10.45], [3.48, 0.28, 1.1], [3.4, 12.01, 4.77], [5.31, 9.1, 5.21], [10.2, 3.0, 8.07], [8.26, 6.56, 3.79], [4.68, 6.22, 3.28], [11.14, 6.3, 1.37], [12.06, 5.84, 9.0], [3.06, 12.11, 11.65], [3.72, 2.89, 5.72], [1.18, 6.95, 10.63], [5.9, 2.78, 10.02], [2.26, 10.78, 1.89], [2.12, 1.79, 11.46], [6.37, 9.22, 1.98], [3.48, 10.06, 7.79], [6.66, 6.39, 9.24], [12.6, 2.03, 5.5], [9.36, 9.59, 4.87], [6.39, 0.75, 12.63], [4.83, 0.18, 7.96], [1.55, 4.67, 3.41], [9.11, 6.1, 6.65], [4.1, 7.48, 0.19], [1.08, 4.63, 6.85], [9.61, 7.9, 9.12], [1.37, 7.4, 1.96], [11.85, 7.55, 4.98], [10.17, 11.08, 8.0], [7.0, 2.69, 6.71], [7.59, 8.8, 11.76], [1.79, 8.95, 4.91], [3.6, 5.06, 9.39], [8.01, 0.36, 9.37], [9.24, 0.06, 6.16]], "Si": [[12.72, 7.6, 11.53], [11.89, 10.51, 9.1], [11.08, 12.68, 6.85], [1.67, 11.05, 8.4], [2.54, 8.93, 2.88], [12.1, 2.45, 8.95], [12.32, 11.75, 5.07], [9.68, 7.46, 5.09], [1.57, 3.68, 12.4], [4.93, 6.36, 10.49], [0.09, 4.33, 8.67], [2.86, 5.81, 2.15], [11.48, 9.62, 4.46], [3.45, 10.03, 5.68], [8.21, 7.15, 10.54], [11.05, 8.79, 10.4], [12.68, 0.31, 8.26], [4.83, 8.37, 3.22], [1.68, 4.85, 10.35], [7.42, 1.64, 11.0], [1.32, 11.27, 10.7], [6.49, 1.52, 8.39], [2.19, 0.18, 12.88]]}}, "density": {"method": "The volume that VASP's r²SCAN+rVV10 gave after the learned potential's quench.", "known_error": "It was about 4% under the measured density in 32 chalcogenide glasses and films.", "g_per_cm3": 3.22}, "thermal_conductivity": {"method": "Calculated by the harmonic theory of Allen and Feldman, in r²SCAN+rVV10 without spin, by our plane-wave PAW DFT code. That relaxed the cell's atoms again at its volume, to 0.003 eV/Å, and found its force constants by perturbation theory, at 300 eV and Γ. They were interpolated to 4×4×4 wavevectors, with the long-ranged forces of the Born charges. A mode's diffusivity sums its couplings to the others by the heat flux, and we gave that sum's delta function a Gaussian's standard deviation of 0.7 meV, which is four spacings of the lower half of the modes. The modes have Bose–Einstein statistics, and the structure is frozen at every temperature. Anharmonicity, the long free paths of sound waves, any electrons' heat and a film's interfaces are left out.", "known_error": "It usually reads low, and it failed its check on changes. For about 35 chalcogenide glasses and films at room temperature, it gave a median of about 0.75 of the measured value, and 0.6 to 1.15 for eight in ten. Most bulk selenides read about 0.7, as did Ge₂Sb₂Te₅, the best-measured film, while one laboratory's films and two Te-rich glasses mostly read high. It followed the changes among bulk Ge–Ga–Se glasses, but among like tellurides it did worse than assuming none. Other temperatures are unchecked, and many such glasses soften or crystallise below 600 K.", "at_300_k_w_per_m_k": 0.276, "along_x_y_and_z_at_300_k_w_per_m_k": [0.263, 0.29, 0.275], "by_temperature_w_per_m_k": {"100 K": 0.217, "150 K": 0.248, "200 K": 0.263, "250 K": 0.271, "300 K": 0.276, "400 K": 0.281, "500 K": 0.284, "600 K": 0.286}}, "dielectric_response": {"method": "Perturbation theory in r²SCAN+rVV10 by our DFT code, on one shifted k-point, with the ions' part from the harmonic modes at Γ. One soft mode can dominate that part in a cell.", "known_error": "These weren't checked against measurements, and defect levels in a quenched cell's gap can inflate them. In 99 chalcogenide cells the electronic constant was a median 6% above that of a method in VASP, and the static one 9%. In this cell, the program warned that the k-points may be too few for this response.", "electronic_dielectric_constant": 9.23, "static_dielectric_constant": 12.1, "mean_born_charges_e": {"Ge": 0.62, "S": -1.81, "Si": 1.83}}, "run_times": ["r²SCAN+rVV10 relaxation, perturbation theory with a field and Allen–Feldman sums in our DFT code (100 atoms): 486 s on 16 vCPUs (AMD EPYC)."]}